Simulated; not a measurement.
{"material": "amorphous GaScO₃ on monolayer WSe₂", "family": "amorphous insulators on monolayer channels", "design": {"channel": "WSe2", "host": "Ga", "guest": "Sc", "share": 0.5, "nitrogen": 0}, "what": "one periodic stack of amorphous GaScO₃ and monolayer WSe₂, with two interfaces", "formula": "Ga27Sc27W12H8O85Se24", "method": "A stack is periodic, with one perfect trigonal prismatic sheet of 12 formula units between the two faces of a film of the insulator. The film was melted and quenched alone by the learned potential PET-MAD, with every mass set to 25 u, and four hydrogens on each face, which extra anions balance (two H₂O in an oxide). Restraints kept it within 21 Å, the anions apart, and each hydrogen on an anion near its face. That potential, with D3's dispersion, laid the sheet on the film and set the stack's height. Then r²SCAN+rVV10 relaxed its atoms for up to about eight steps at Γ, and r²SCAN at one other k-point lined up the sheet and the film's middle by the potentials at their atoms. The insulator's edges are medians over 6 cells of the glass alone, which PET-MAD quenched and r²SCAN relaxed. They are from PBE0 with 1/ε∞ of exact exchange, in one snapshot of PET-MAD's zero-point and 300 K vibrations. The sheet is cut from the 2H crystal, as r²SCAN+rVV10 relaxes that. Its edges are the free sheet's in HSE06, each moved as spin–orbit coupling moves r²SCAN's. The code is our DFT code, but for the crystal, the spin–orbit shifts and the glass's ε∞, which are VASP's.", "check_against_measurements": {"summary": "This method failed its check, against 20 barriers for holes by photoemission on MoS₂ and WS₂ of one or more layers. A change of insulator was 1.31 eV off (root mean square), where 0.5 was allowed and predicting no change gives 1.28. The values were 1.0 eV off, and the worst, one each of TiO₂ and ZnO, 2.5 eV. Three changes of channel on silica were 0.95 eV off, against 0.57. Six conduction edges by internal photoemission were from 0.4 eV too low to 1.4 eV too high. These figures are from before hydrogen was tethered to the anions in the melt. The channel's gap, which the barrier for electrons subtracts, is unchecked, as are the density, the permittivity and the bonds.", "properties": {}}, "caveats": ["The barriers rest on the dipoles of the film's faces, which the potential and the assumed amount of hydrogen set, and the standard errors leave that out. The potential feels no long-range field, and nothing keeps a film unpolarised. So a stack's barriers are for the film's middle, between faces whose own can differ by 2 eV. An insulator that is grown on a sheet may meet it quite differently, and its screening of the sheet's gap isn't included.", "A stack has a gap if r²SCAN gives it over 0.3 eV at its one k-point. The others are averaged in, and the mean is unsound if they are the majority.", "By our own rule, a cell is partly crystallised if its cations' strongest Bragg peak is over half a perfect crystal's. Glassy ones have 0.15 to 0.4 of it, and some lie between.", "The hybrid's gaps of these glasses can miss those of real films by about 2 eV either way. Silica's is 9.9 eV against a measured 8.9 (Afanas'ev and Stesmans, 2000).", "The quick quench leaves defects in some films, such as molecules of water, or silicon with under four anions."], "this_stack": {"electron_barrier_ev": 1.677, "hole_barrier_ev": 1.995, "r2scan_gap_at_one_k_point_ev": 2.054}, "mean_of_all_stacks": {"electron_barrier_ev": 1.047, "hole_barrier_ev": 2.621, "percent_with_a_gap": 100.0}, "partly_crystallised": false, "strongest_bragg_peak_of_the_cations": 0.167, "closest_pair_across_without_hydrogen": {"atoms": "Se–O", "angstrom": 3.04}, "hydrogens_on_no_anion": 0, "oxygens_with_two_or_more_hydrogens": 0, "quench_ps": 15.3, "structure_from_learned_potential": {"lattice_angstrom": [[11.424, 0.0, 0.0], [-5.712, 9.894, 0.0], [0.0, 0.0, 24.943]], "sites_fractional": [["W", 0.1776, 0.6568, 0.0632], ["Se", 0.8441, 0.3231, 0.9968], ["Se", 0.8446, 0.3227, 0.1296], ["W", 0.3438, 0.9896, 0.0639], ["Se", 0.0107, 0.6561, 0.9968], ["Se", 0.0107, 0.6588, 0.1295], ["W", 0.1788, 0.1561, 0.0629], ["Se", 0.8436, 0.8218, 0.9966], ["Se", 0.8443, 0.8236, 0.1303], ["W", 0.3453, 0.4894, 0.063], ["Se", 0.0111, 0.1556, 0.9962], ["Se", 0.0116, 0.1549, 0.1289], ["W", 0.5116, 0.8243, 0.0637], ["Se", 0.1777, 0.4898, 0.9965], ["Se", 0.178, 0.4878, 0.1288], ["W", 0.5104, 0.3219, 0.0642], ["Se", 0.1786, 0.9894, 0.9962], ["Se", 0.1774, 0.9902, 0.1304], ["W", 0.6776, 0.6563, 0.064], ["Se", 0.3461, 0.3234, 0.9964], ["Se", 0.3437, 0.3228, 0.1303], ["W", 0.8436, 0.989, 0.063], ["Se", 0.5109, 0.658, 0.9973], ["Se", 0.5106, 0.6563, 0.1302], ["W", 0.6775, 0.1556, 0.0636], ["Se", 0.3446, 0.8237, 0.997], ["Se", 0.3438, 0.8229, 0.1304], ["W", 0.8453, 0.4899, 0.0641], ["Se", 0.5107, 0.1556, 0.9975], ["Se", 0.5109, 0.1558, 0.1308], ["W", 0.0112, 0.8243, 0.0632], ["Se", 0.6788, 0.4873, 0.9987], ["Se", 0.6776, 0.4896, 0.1308], ["W", 0.0107, 0.3218, 0.0627], ["Se", 0.6776, 0.9903, 0.996], ["Se", 0.6787, 0.9901, 0.1303], ["Sc", 0.8275, 0.1427, 0.4006], ["O", 0.6636, 0.8811, 0.7046], ["O", 0.9658, 0.9516, 0.2882], ["Sc", 0.6954, 0.9308, 0.7877], ["Ga", 0.2873, 0.7792, 0.301], ["O", 0.787, 0.338, 0.7612], ["O", 0.5095, 0.7929, 0.8243], ["O", 0.0979, 0.5773, 0.5409], ["O", 0.3321, 0.5134, 0.3997], ["Ga", 0.5091, 0.7118, 0.6881], ["O", 0.8071, 0.5688, 0.3777], ["O", 0.628, 0.4667, 0.6962], ["O", 0.2797, 0.7417, 0.4477], ["Ga", 0.9904, 0.8045, 0.6454], ["O", 0.137, 0.374, 0.4848], ["Sc", 0.7053, 0.5461, 0.6222], ["Ga", 0.6387, 0.7999, 0.4133], ["O", 0.5157, 0.2265, 0.748], ["O", 0.5737, 0.6594, 0.4603], ["Ga", 0.9443, 0.9031, 0.4186], ["Ga", 0.3951, 0.2015, 0.3739], ["O", 0.6737, 0.5942, 0.5442], ["O", 0.9532, 0.0706, 0.4387], ["O", 0.2603, 0.2434, 0.3988], ["Sc", 0.457, 0.0334, 0.5704], ["O", 0.9159, 0.8265, 0.4857], ["O", 0.2245, 0.6128, 0.3348], ["O", 0.0653, 0.2826, 0.6987], ["O", 0.9542, 0.2502, 0.2395], ["O", 0.5941, 0.2815, 0.8699], ["O", 0.1555, 0.7117, 0.7962], ["Sc", 0.9215, 0.9637, 0.5423], ["Ga", 0.1907, 0.0903, 0.5879], ["O", 0.3457, 0.6814, 0.7254], ["O", 0.3359, 0.1144, 0.5504], ["O", 0.2513, 0.4004, 0.2928], ["Sc", 0.7396, 0.6465, 0.7472], ["O", 0.7381, 0.7806, 0.8025], ["Sc", 0.8789, 0.0676, 0.2814], ["O", 0.5136, 0.7665, 0.3609], ["Sc", 0.1393, 0.2076, 0.4622], ["Sc", 0.8455, 0.637, 0.5111], ["O", 0.3301, 0.4066, 0.7007], ["O", 0.0893, 0.5666, 0.236], ["O", 0.3406, 0.4611, 0.8066], ["O", 0.3734, 0.6381, 0.5337], ["Ga", 0.5829, 0.9046, 0.3092], ["Sc", 0.577, 0.6987, 0.5445], ["O", 0.2741, 0.1822, 0.7609], ["Sc", 0.609, 0.1618, 0.8042], ["O", 0.5843, 0.5847, 0.3175], ["Sc", 0.2195, 0.4792, 0.7402], ["O", 0.2453, 0.1492, 0.6552], ["O", 0.0115, 0.2208, 0.3381], ["Sc", 0.9865, 0.5409, 0.6145], ["O", 0.8658, 0.5202, 0.8683], ["Ga", 0.8342, 0.9334, 0.6812], ["O", 0.4347, 0.9299, 0.3275], ["O", 0.2488, 0.3737, 0.596], ["O", 0.3775, 0.3804, 0.5002], ["Sc", 0.2763, 0.7526, 0.6586], ["Ga", 0.8856, 0.4651, 0.384], ["O", 0.525, 0.6208, 0.626], ["O", 0.9086, 0.0457, 0.7411], ["Ga", 0.4537, 0.4842, 0.4379], ["O", 0.6171, 0.4926, 0.8026], ["O", 0.0318, 0.4751, 0.4217], ["O", 0.5407, 0.6154, 0.7414], ["O", 0.527, 0.3881, 0.4102], ["O", 0.4213, 0.0031, 0.8357], ["Sc", 0.547, 0.6413, 0.8237], ["O", 0.8499, 0.6602, 0.2596], ["O", 0.7555, 0.2846, 0.3974], ["O", 0.5735, 0.2351, 0.5158], ["O", 0.1525, 0.5372, 0.6547], ["O", 0.7035, 0.8786, 0.2649], ["Ga", 0.1151, 0.9477, 0.3165], ["O", 0.1025, 0.1341, 0.535], ["Ga", 0.0946, 0.7826, 0.7416], ["O", 0.5369, 0.2988, 0.32], ["O", 0.9136, 0.6465, 0.7565], ["O", 0.4798, 0.9436, 0.5019], ["O", 0.4967, 0.1027, 0.653], ["O", 0.4768, 0.8397, 0.6432], ["Ga", 0.2148, 0.5834, 0.4094], ["Sc", 0.116, 0.1291, 0.7177], ["Ga", 0.8192, 0.16, 0.6137], ["O", 0.2872, 0.8389, 0.5808], ["Sc", 0.4407, 0.9326, 0.4198], ["Sc", 0.3685, 0.8295, 0.7878], ["O", 0.6106, 0.5699, 0.895], ["O", 0.7174, 0.8889, 0.5298], ["Ga", 0.6369, 0.4745, 0.3512], ["Ga", 0.1866, 0.2417, 0.3319], ["Sc", 0.0739, 0.4113, 0.2905], ["O", 0.1416, 0.8047, 0.2878], ["Ga", 0.9831, 0.6288, 0.2741], ["O", 0.7664, 0.1217, 0.8139], ["O", 0.0706, 0.9226, 0.7094], ["O", 0.7385, 0.0661, 0.3304], ["O", 0.8078, 0.1981, 0.4846], ["O", 0.884, 0.0373, 0.6184], ["Sc", 0.8951, 0.2362, 0.7535], ["O", 0.2888, 0.8881, 0.7188], ["Sc", 0.7768, 0.761, 0.2969], ["Ga", 0.7032, 0.2882, 0.4675], ["O", 0.6553, 0.9688, 0.4306], ["Ga", 0.2763, 0.4559, 0.5314], ["O", 0.9456, 0.476, 0.3146], ["Ga", 0.6924, 0.4734, 0.8643], ["O", 0.4193, 0.0854, 0.4132], ["Ga", 0.4611, 0.2945, 0.5366], ["Ga", 0.6689, 0.0158, 0.5082], ["O", 0.836, 0.462, 0.4878], ["Sc", 0.4036, 0.581, 0.3219], ["O", 0.0385, 0.9228, 0.5908], ["O", 0.8131, 0.7576, 0.6685], ["Ga", 0.2735, 0.7299, 0.5242], ["Ga", 0.4094, 0.433, 0.6367], ["O", 0.7894, 0.826, 0.3771], ["O", 0.0712, 0.7064, 0.6666], ["O", 0.5476, 0.9914, 0.7547], ["O", 0.7929, 0.4258, 0.6335], ["Sc", 0.4543, 0.3802, 0.7539], ["O", 0.9053, 0.6565, 0.5868], ["O", 0.5104, 0.3738, 0.6024], ["O", 0.9607, 0.3249, 0.5888], ["O", 0.0512, 0.4138, 0.784], ["Sc", 0.9801, 0.4047, 0.5024], ["O", 0.4074, 0.7328, 0.261], ["Sc", 0.6745, 0.3095, 0.6935], ["Sc", 0.3471, 0.0855, 0.7083], ["Ga", 0.1074, 0.3654, 0.634], ["O", 0.0888, 0.9132, 0.3873], ["Sc", 0.9599, 0.5287, 0.8023], ["O", 0.6621, 0.0814, 0.5768], ["O", 0.7565, 0.1646, 0.6818], ["O", 0.2549, 0.128, 0.3108], ["Ga", 0.578, 0.001, 0.6811], ["H", 0.9182, 0.2677, 0.2073], ["H", 0.1257, 0.5996, 0.2009], ["H", 0.5067, 0.2851, 0.2833], ["H", 0.4224, 0.7403, 0.2228], ["H", 0.3658, 0.021, 0.8594], ["H", 0.6587, 0.6297, 0.9242], ["H", 0.2822, 0.4027, 0.8343], ["H", 0.5943, 0.248, 0.9054]]}, "structure_after_r2scan": {"lattice_angstrom": [[11.424, 0.0, 0.0], [-5.712, 9.894, 0.0], [0.0, 0.0, 24.943]], "sites_fractional": [["W", 0.1438, 0.6146, 0.0628], ["Se", 0.8112, 0.282, 0.9955], ["Se", 0.8107, 0.2815, 0.1292], ["W", 0.3106, 0.9485, 0.063], ["Se", 0.9778, 0.615, 0.9955], ["Se", 0.9766, 0.6162, 0.1294], ["W", 0.145, 0.1148, 0.0627], ["Se", 0.8114, 0.7819, 0.9964], ["Se", 0.8116, 0.7824, 0.1302], ["W", 0.3117, 0.4482, 0.0629], ["Se", 0.9778, 0.1145, 0.9956], ["Se", 0.9777, 0.1135, 0.1294], ["W", 0.4781, 0.7822, 0.0634], ["Se", 0.1447, 0.4483, 0.9957], ["Se", 0.1448, 0.4467, 0.1291], ["W", 0.4778, 0.2815, 0.0634], ["Se", 0.1448, 0.9484, 0.9956], ["Se", 0.1442, 0.9485, 0.1302], ["W", 0.6445, 0.6151, 0.0635], ["Se", 0.3121, 0.282, 0.9958], ["Se", 0.3109, 0.2814, 0.1302], ["W", 0.8105, 0.9481, 0.0628], ["Se", 0.4777, 0.6159, 0.9966], ["Se", 0.4777, 0.6147, 0.1304], ["W", 0.6444, 0.1145, 0.0627], ["Se", 0.3112, 0.7815, 0.9961], ["Se", 0.3108, 0.7823, 0.1298], ["W", 0.8118, 0.4487, 0.063], ["Se", 0.4776, 0.1149, 0.9962], ["Se", 0.4778, 0.1147, 0.13], ["W", 0.9783, 0.7823, 0.0628], ["Se", 0.645, 0.4476, 0.9972], ["Se", 0.6448, 0.4484, 0.1305], ["W", 0.9777, 0.2808, 0.0625], ["Se", 0.6437, 0.9478, 0.9956], ["Se", 0.6452, 0.9492, 0.1302], ["Sc", 0.8372, 0.154, 0.4014], ["O", 0.671, 0.8901, 0.7052], ["O", 0.9761, 0.9619, 0.2889], ["Sc", 0.7025, 0.9408, 0.7878], ["Ga", 0.2971, 0.7885, 0.3015], ["O", 0.7941, 0.3484, 0.7614], ["O", 0.517, 0.8031, 0.8238], ["O", 0.1039, 0.5874, 0.5408], ["O", 0.3418, 0.5233, 0.3996], ["Ga", 0.5169, 0.7214, 0.6884], ["O", 0.8169, 0.5792, 0.3759], ["O", 0.6339, 0.4761, 0.6962], ["O", 0.2874, 0.7498, 0.4481], ["Ga", 0.9974, 0.8139, 0.6455], ["O", 0.1452, 0.3857, 0.4847], ["Sc", 0.7127, 0.5562, 0.6223], ["Ga", 0.6485, 0.8105, 0.4142], ["O", 0.5224, 0.2361, 0.7479], ["O", 0.5811, 0.6697, 0.461], ["Ga", 0.9541, 0.9148, 0.4188], ["Ga", 0.4052, 0.2112, 0.3742], ["O", 0.684, 0.608, 0.5447], ["O", 0.9637, 0.0832, 0.4382], ["O", 0.2708, 0.2531, 0.3991], ["Sc", 0.4648, 0.0433, 0.571], ["O", 0.9248, 0.8387, 0.4862], ["O", 0.2341, 0.6224, 0.3355], ["O", 0.0721, 0.2922, 0.6987], ["O", 0.9651, 0.26, 0.2394], ["O", 0.5973, 0.2899, 0.8693], ["O", 0.1623, 0.7201, 0.7956], ["Sc", 0.9294, 0.9745, 0.5428], ["Ga", 0.198, 0.1007, 0.5881], ["O", 0.354, 0.6918, 0.7256], ["O", 0.3435, 0.1243, 0.5508], ["O", 0.2622, 0.411, 0.2932], ["Sc", 0.7466, 0.6568, 0.7473], ["O", 0.7452, 0.7901, 0.8033], ["Sc", 0.89, 0.0783, 0.2821], ["O", 0.524, 0.7773, 0.3615], ["Sc", 0.1497, 0.2198, 0.4626], ["Sc", 0.8555, 0.6491, 0.5114], ["O", 0.337, 0.4159, 0.7009], ["O", 0.1031, 0.5799, 0.2358], ["O", 0.3474, 0.4708, 0.8068], ["O", 0.3805, 0.6476, 0.5344], ["Ga", 0.5942, 0.9167, 0.3103], ["Sc", 0.5845, 0.7099, 0.5451], ["O", 0.2809, 0.1915, 0.7611], ["Sc", 0.6149, 0.1713, 0.8041], ["O", 0.5943, 0.5953, 0.3172], ["Sc", 0.2272, 0.4901, 0.7403], ["O", 0.2531, 0.1595, 0.6554], ["O", 0.0232, 0.2327, 0.3383], ["Sc", 0.9943, 0.5508, 0.6147], ["O", 0.8698, 0.5267, 0.8683], ["Ga", 0.8415, 0.9431, 0.6817], ["O", 0.4446, 0.9392, 0.3278], ["O", 0.2566, 0.3838, 0.5963], ["O", 0.3845, 0.3897, 0.5002], ["Sc", 0.2838, 0.7625, 0.659], ["Ga", 0.8939, 0.4742, 0.3829], ["O", 0.5333, 0.6302, 0.6264], ["O", 0.9157, 0.0553, 0.7414], ["Ga", 0.4629, 0.4945, 0.4383], ["O", 0.6238, 0.5023, 0.8026], ["O", 0.0388, 0.4823, 0.4209], ["O", 0.5476, 0.6247, 0.7419], ["O", 0.5376, 0.3994, 0.4105], ["O", 0.4277, 0.0126, 0.8359], ["Sc", 0.5536, 0.6508, 0.8237], ["O", 0.8624, 0.6724, 0.259], ["O", 0.7631, 0.2949, 0.3969], ["O", 0.5819, 0.246, 0.5158], ["O", 0.1606, 0.547, 0.6551], ["O", 0.7143, 0.89, 0.2662], ["Ga", 0.1253, 0.9575, 0.3167], ["O", 0.11, 0.1451, 0.5351], ["Ga", 0.1007, 0.7914, 0.7417], ["O", 0.5451, 0.3092, 0.3194], ["O", 0.9202, 0.656, 0.7566], ["O", 0.4882, 0.9539, 0.5021], ["O", 0.5026, 0.1109, 0.6531], ["O", 0.4843, 0.8492, 0.6434], ["Ga", 0.2226, 0.5909, 0.4099], ["Sc", 0.1233, 0.1393, 0.7179], ["Ga", 0.8267, 0.1704, 0.6143], ["O", 0.2953, 0.8484, 0.5809], ["Sc", 0.4496, 0.9414, 0.4206], ["Sc", 0.3753, 0.8389, 0.7879], ["O", 0.6215, 0.5826, 0.896], ["O", 0.7259, 0.9003, 0.5302], ["Ga", 0.6457, 0.4844, 0.3509], ["Ga", 0.1974, 0.2522, 0.3323], ["Sc", 0.0849, 0.4212, 0.2905], ["O", 0.1519, 0.8146, 0.2888], ["Ga", 0.9947, 0.6396, 0.2737], ["O", 0.7728, 0.1321, 0.8133], ["O", 0.0785, 0.9323, 0.7097], ["O", 0.7498, 0.077, 0.3313], ["O", 0.8152, 0.209, 0.4846], ["O", 0.8921, 0.0481, 0.6193], ["Sc", 0.9025, 0.2462, 0.7535], ["O", 0.2957, 0.8972, 0.7189], ["Sc", 0.7873, 0.7707, 0.2975], ["Ga", 0.71, 0.2995, 0.4667], ["O", 0.6648, 0.9791, 0.4312], ["Ga", 0.284, 0.4654, 0.5316], ["O", 0.9552, 0.4853, 0.3135], ["Ga", 0.697, 0.4816, 0.8644], ["O", 0.4347, 0.0983, 0.4132], ["Ga", 0.4688, 0.304, 0.5366], ["Ga", 0.677, 0.0269, 0.5087], ["O", 0.8439, 0.4732, 0.4872], ["Sc", 0.4141, 0.5928, 0.3219], ["O", 0.0461, 0.933, 0.5912], ["O", 0.8205, 0.7677, 0.6689], ["Ga", 0.2794, 0.7382, 0.5246], ["Ga", 0.417, 0.4425, 0.6371], ["O", 0.7987, 0.8364, 0.3777], ["O", 0.0785, 0.7161, 0.6668], ["O", 0.5541, 0.001, 0.7545], ["O", 0.801, 0.4363, 0.6341], ["Sc", 0.461, 0.3891, 0.7542], ["O", 0.9133, 0.6665, 0.5873], ["O", 0.5183, 0.3846, 0.6022], ["O", 0.968, 0.3352, 0.589], ["O", 0.058, 0.4236, 0.7837], ["Sc", 0.9865, 0.414, 0.5023], ["O", 0.4151, 0.7406, 0.2614], ["Sc", 0.6813, 0.3197, 0.6937], ["Sc", 0.3534, 0.0942, 0.7083], ["Ga", 0.115, 0.3752, 0.6341], ["O", 0.0978, 0.9223, 0.3876], ["Sc", 0.9649, 0.536, 0.802], ["O", 0.67, 0.0916, 0.5772], ["O", 0.7633, 0.1743, 0.6823], ["O", 0.2652, 0.1379, 0.3111], ["Ga", 0.5851, 0.0103, 0.6812], ["H", 0.9221, 0.2761, 0.2093], ["H", 0.1432, 0.6152, 0.2014], ["H", 0.5118, 0.2968, 0.2832], ["H", 0.4264, 0.7434, 0.223], ["H", 0.3684, 0.0333, 0.8558], ["H", 0.6843, 0.6544, 0.9191], ["H", 0.2894, 0.4127, 0.8349], ["H", 0.5821, 0.2504, 0.9045]]}, "definitions": "The barrier for holes is the channel's valence edge less the insulator's, and that for electrons is the insulator's conduction edge less the channel's. By our own rule, the glass's valence edge passes over one filled level for every 20 anions, which in oxides usually puts it 0.2 to 0.7 eV under the highest, and with nitrogen can put it further. Its conduction edge passes over up to as many empty levels that are spread over fewer than ten atoms.", "run_times": ["r²SCAN and HSE06 on the channel in our DFT code, 2 runs (3 to 12 atoms): 24 to 45 s each on 16 vCPUs (AMD EPYC, Intel Xeon).", "melt, quench and vibrations of the glass with PET-MAD, 6 runs (115 atoms): 1,742 to 2,979 s each on 4 vCPUs (AMD EPYC, Intel Xeon).", "r²SCAN relaxation of the glass in our DFT code, 6 runs (115 atoms): 110 to 466 s each on 16 vCPUs (AMD EPYC, Intel Xeon).", "levels of the glass in our DFT code, once with HSE06 and twice with dielectric-dependent PBE0, 6 runs (115 atoms): 327 to 579 s each on 16 vCPUs (AMD EPYC).", "melt and quench of the film with PET-MAD, 16 runs (147 atoms): 1,223 to 2,974 s each on 4 vCPUs (AMD EPYC, Intel Xeon).", "relaxation of the sheet on the film with PET-MAD and D3, 16 runs (183 atoms): 375 to 988 s each on 4 vCPUs (AMD EPYC, Intel Xeon).", "r²SCAN+rVV10 relaxation of the stack in our DFT code, 16 runs (183 atoms): 73 to 356 s each on 16 vCPUs (AMD EPYC, Intel Xeon)."]}